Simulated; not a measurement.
{"formula": "TeSe3O9", "space_group": "Cc", "property": "Bader charges", "method": {"name": "r²SCAN, with Bader's analysis of the density", "program": "our DFT code", "known_error": "In our tests on over 100 crystals, our DFT code's and VASP's mean charges of an element differed by 0.01 e in the median, and by about 0.3 e at most, in perchlorates, where our DFT code's match a calculation with all the electrons."}, "notes": ["Sites are numbered by element in the order of the structure's list, and are given only where an element's atoms differ by 0.05 e or more.", "A Bader charge is not an oxidation state: in a salt it's usually smaller, and in an alloy it also counts how the atoms share the space.", "Our own script averages the atoms' charges, and gives any maximum of the density on a bond between two like atoms of a non-metal or metalloid to those atoms.", "The values leave out spin–orbit coupling.", "The remaining notes are on the crystal's structure and ground state.", "The gap in r²SCAN is typically 20 to 30% too narrow, by our tests."], "caution": "The crystal's structure or ground state is in some doubt; see the notes after the results.", "structure": {"cell": {"a": 12.935, "b": 8.326, "c": 10.275, "beta": 135.71}, "sites": [["Te", "4a", 0, -0.0566, 0], ["Se", "4a", 0.074, 0.2531, 0.8427], ["Se", "4a", 0.1565, 0.2922, 0.2462], ["Se", "4a", 0.3238, 0.1433, 0.6599], ["O", "4a", 0.0299, 0.4193, 0.1717], ["O", "4a", 0.0587, 0.1014, 0.1817], ["O", "4a", 0.1019, 0.0631, 0.9497], ["O", "4a", 0.2004, 0.1573, 0.6852], ["O", "4a", 0.2494, 0.2951, 0.4947], ["O", "4a", 0.3125, 0.4926, 0.3046], ["O", "4a", 0.4665, 0.2447, 0.857], ["O", "4a", 0.4593, 0.1585, 0.3363], ["O", "4a", 0.451, 0.308, 0.1063]], "relaxed_in": "r²SCAN", "starting_structure": "a calculated one from the Alexandria database"}, "values": {"mean_charges_e": {"Te": 3.36, "Se": 2.12, "O": -1.08}, "charges_of_unlike_sites_e": {"Se1": 2.1, "Se2": 2.09, "Se3": 2.17, "O1": -1.03, "O2": -1.13, "O3": -1.14, "O4": -1.06, "O5": -1.01, "O6": -1.11, "O7": -1.1, "O8": -1.05, "O9": -1.09}, "mean_basin_volumes_Å3": {"Te": 9.2, "Se": 14.8, "O": 15.4}}, "ground_state": {"method": "r²SCAN", "program": "our DFT code", "energy_above_hull_meV_per_atom": 96, "magnetic_order": "none"}, "notes_on_the_results": {"notes": ["The remaining notes are on the crystal's structure and ground state.", "The crystal's relaxation moved far from the starting structure."]}, "run_times": {"this_property": ["Our DFT code, r²SCAN single point with Bader charges (26 atoms, 100 k-points): 24 s on 16 vCPUs (AMD EPYC)."]}}